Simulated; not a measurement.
{"formula": "Co3S4", "space_group": "C2/m", "property": "orbital make-up of the electronic states", "method": {"name": "r²SCAN, with Löwdin's projections of the states", "program": "our DFT code", "known_error": "In our tests on 61 crystals, our DFT code and VASP agreed within 0.05 eV on a centre and 1 point on a share nine times in ten, but another choice of orbitals often changes a share by 10 to 60% of itself, and typically moves a centre by 0.1 eV, or by 0.3 for an early metal's d and 0.7 for a metal's p."}, "notes": ["Our DFT code projects the states on free atoms' orbitals, made orthogonal by Löwdin's method, and our own script averages over energy, so counts and shares are approximate.", "A shell's centre is the mean energy of the middle 80% of its filled states, over all its element's atoms, and its marks are the means around their 10% and 90% points. Its count includes its share of the bonds, so a formally empty shell has one too.", "Energies are from the Fermi level, and states are counted down to −12 eV, or −17 for S 3p. A shell may have gaps between its marks, so its centre is a mean and needn't be a level. Weight in a distant band can pull a mark far out, and the centre too.", "Densities of states are of both spins, and are converged to about 5%, except beside narrow peaks and in dips. Those at the Fermi level are averaged over about 0.1 eV, so beside a steep edge they take in its tail.", "The rest of the states lies in shells that aren't named, such as most elements' outer s, or in no orbital, as between the atoms. Most metals' empty p shells aren't projected on, so their neighbours' counts and shares take in part of that weight.", "The remaining notes are on the crystal's structure and ground state.", "Without a U, r²SCAN can turn an insulating sulfide or selenide with moments into a metal, as r²SCAN did GaV₄S₈ in our tests, though most such metals had no gap in HSE06 either."], "caution": "The crystal's structure or ground state is in some doubt; see the notes after the results.", "values": {"filled_shells": {"Co 3d": {"electrons_per_atom": 7.8, "centre_eV": -2.01, "lower_mark_eV": -4.8, "upper_mark_eV": -0.8}, "S 3p": {"electrons_per_atom": 4.4, "centre_eV": -4.81, "lower_mark_eV": -7.4, "upper_mark_eV": -1.8}}, "states_at_the_fermi_level_per_eV_per_atom": 0.21, "mean_states_per_eV_per_atom_in_ranges_from_the_fermi_level": {"−1.5 to 0 eV": 1.0, "−0.3 to 0 eV": 0.32, "0 to 0.3 eV": 0.13, "0 to 1.5 eV": 0.47}, "shares_at_the_fermi_level_percent": {"Co 3d": 58, "S 3p": 33, "the rest": 9}, "states_at_the_fermi_level_per_eV_per_atom_of_its_element": {"Co 3d": 0.28, "S 3p": 0.12}}, "structure": {"cell": {"a": 9.885, "b": 10.278, "c": 5.888, "beta": 107.09}, "sites": [["Co", "2a", 0, 0, 0], ["Co", "4h", 0, 0.1604, 0.5], ["Co", "4i", 0.3528, 0, 0.5486], ["Co", "8j", 0.1392, 0.3521, 0.0527], ["S", "4i", 0.119, 0, 0.3903], ["S", "4i", 0.4166, 0, 0.2191], ["S", "8j", 0.1276, 0.1582, 0.8863], ["S", "8j", 0.1458, 0.2936, 0.3997]], "relaxed_in": "r²SCAN", "starting_structure": "a guess, made by putting other elements into another crystal's structure, and relaxing or resizing it with learned potentials"}, "ground_state": {"method": "r²SCAN", "program": "our DFT code", "energy_above_hull_meV_per_atom": 67, "magnetic_order": "antiferromagnetic", "kind_of_order_is_decided_in_this_method": false}, "notes_on_the_results": {"notes": ["Within 1.5 eV of the Fermi level the density of states, per eV and atom and averaged over about 0.1 eV, is highest (1.54) at the lower end of that range. Within 1.5 eV of the Fermi level it is lowest (0.050) at +0.45 eV.", "The remaining notes are on the crystal's structure and ground state.", "The crystal lies 67 meV per atom above another structure of this formula, a measured one (COD 1011005) in space group Fd-3m.", "The magnetic order is undecided, since the lowest states are too close to rank with confidence. DFT often gives a metal weak moments that the real one lacks, so this one's may not be real."]}, "run_times": {"this_property": ["Our DFT code, r²SCAN single point with density of states (21 atoms, 175 k-points, 1,200-point k-mesh for the density of states, spin-polarised): 9.6 min on 16 vCPUs (Intel Xeon)."]}}